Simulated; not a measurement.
{"subject": "A step of wet etching: the Ge–Ge bond of Ge(GeH₃)₃–GeH₃, attacked in water by ClO⁻, as an oxidant, with 3 further water molecules", "context": "The cluster is a free molecule that stands for one site of germanium, with no lattice to hold it. The etchant is met in alkaline hypochlorite. Clusters and etchants are crossed systematically, so this needn't be a workable etch, and one step's rate isn't a film's etch rate.", "cluster_smiles": "[GeH3][Ge:1]([GeH3])([GeH3])[GeH3:2]", "etchant_smiles": "[O-:3][Cl:4]", "numbered_atoms": "1 is the centre, 2 leaves it, and 3 or an atom like it attacks, and parts from 4. Protons on N, O, S and halogens are free to move, so the names are of the starting forms.", "total_charge": -1, "method": {"search": "A learned potential (OrbMol-v2), with a correction for the solvent that we fitted to DFT, searched at random for the complexes, intermediates and saddles, with protons passing directly or by way of the other molecules. It kept only paths on which the named etchant breaks the named bond, though a water may bind the centre too, and which leave the cluster's other bonds whole. So an attack by another of the molecules, on another bond or on a capping group may be faster. Most of that search ran on a quicker network that we taught to copy the potential, which then refined the lowest. All structures are closed shells, so no path by way of radicals, or of the solid's own electrons and holes, was searched.", "structures_and_vibrations": "B3LYP-D4 in PySCF, in a C-PCM continuum of water with SMD's radii (but at least 2 Å for metals), then converged the lowest candidates, followed each saddle downhill to both its ends by relaxations in short steps, and gave the vibrations, by differences of its forces. Its basis is def2-SVP on H to F, and def2-TZVP on heavier atoms without the main groups' f functions, with diffuse functions on N, chalcogens and halogens. Every structure, vibration and energy here is from DFT or beyond. ", "energies": "Final energies are single points by PySCF, in the def2-TZVPD basis with density fitting, in SMD's continuum of water at 25 °C, with SMD18's radii for Br and I and at least 2 Å for each metal. Elements past Kr have def2's scalar-relativistic core potentials, and there is no other relativity, no spin–orbit coupling and no counterpoise correction. The second continuum is C-PCM, with 1.2 times the van der Waals radii (1.32 Å for H, and at least 2.4 Å for metals) and no surface tensions. The values in a vacuum are on the same structures. There most ions with two or more negative charges don't bind their last electrons, which only the basis holds in.", "charges_and_bond_orders": "Charges, Wiberg's bond orders (both in intrinsic atomic orbitals) and frontier levels are ωB97M-V's in SMD. Atoms are numbered by their lines in that point's own structure, and angles are in degrees.", "free_energies": "A free energy adds to each method's energy the zero-point and thermal terms of a rigid rotor and harmonic oscillator, with Grimme's free-rotor entropy for soft modes, at 1 mol/L. Each state is the lowest arrangement that was found for it, with no symmetry number or entropy of conformers, so values are for one bond. Changes of conformer and of hydrogen bonds, the moves of protons away from an intermediate's centre or within the reactants' and products' complexes, and a metal's uptake of water are all taken to be fast.", "barriers_and_rates": "The barrier is the largest rise in free energy along the path, from the separate reactants, their complex, or any intermediate that is reached before that rise's top. B3LYP-D4, with estimated thermal terms, judges which minima off the path are so reached. But where such a minimum seemed deep enough to raise the barrier, and its way in lay within about 30 kJ/mol of that top, ωB97M-V at 25 °C settles it for all methods. Every method's barrier is along the path that is lowest by ωB97M-V, which needn't be its own lowest. Rates are Eyring's, with no tunnelling or recrossing. The continuum is that of pure water at 25 °C at every temperature, which is a rough stand-in for a hot or concentrated bath, and its own entropy is counted in the energy. Bringing molecules together costs a gas's entropy here, so a barrier from the separate reactants probably grows too fast with temperature, by roughly 15 kJ/mol in 100 K, and these rates give no reliable activation energy."}, "known_errors": "These calculations missed their check against measurements, in every method. On 31 measured rates of molecules in water, ωB97M-V's barriers are 13 kJ/mol (17%) off on average, which is over a hundredfold in rate. It orders 49 of 53 clearly different pairs of molecules' rates rightly, but its differences are about as far off as the measured ones are large. Against 19 etch rates of Si, Ge and their compounds, each taken as one site's barrier, it's 27 kJ/mol (30%) off, and orders only 16 of 21 clear pairs rightly, so it doesn't predict selectivities. Its 22 activation energies are 30 kJ/mol (51%) too low on average. No molecule tested an oxidation, fluoride's attack on Si, or any bond of Si or Ge but Si–O, and nothing tested HfO₂, ZrO₂, a low-k film or any III–V compound but AlN. For bonds of Ge, ωB97M-V rightly makes SiGe slower than Si in TMAH, but with a barrier 40 kJ/mol (46%) too high. That of Ge in H₂O₂ is 57 (83%) too high, which wrongly makes it slower than Si there, though it really etches far faster. The products' complex is the lowest oxidised form that was found, which may lie further steps beyond the last saddle. The search sought only the transfer of the oxidant's O, and not of its Cl, which may be much faster. In our own tests, three new searches in place of the one, with an earlier and less thorough way of following them up, moved 102 barriers by 4 kJ/mol (6%) on average, 13 of them by over 10, and by at most 26. Converging and vibrating the structures again in a triple-zeta basis on every atom moved 21 smaller cases' barriers by 1.2 kJ/mol (1.4%) on average, and by at most 4. The forces leave out the grid's response. Adding it, on a finer grid, moved 34 structures' free energies by 0.3 kJ/mol on average (0.4% of a typical barrier), and by at most 3.", "separate_reactants": {"about": "The zero of every level is the cluster alone at 1 mol/L, and the etchant together with its waters at 1 mol/L, each in the continuum.", "cluster": {"centre": "Ge2", "centre's_charge": -0.1, "centre's_neighbours": [{"atoms": "Ge2–Ge5", "group": "GeH₃, which leaves", "length_ang": 2.438, "bond_order": 0.98, "charge": 0.29}, {"atoms": "Ge2–Ge1", "group": "GeH₃", "length_ang": 2.438, "bond_order": 0.98, "charge": 0.29, "angle_from_the_leaving_atom": 110}, {"atoms": "Ge2–Ge3", "group": "GeH₃", "length_ang": 2.438, "bond_order": 0.98, "charge": 0.29, "angle_from_the_leaving_atom": 110}, {"atoms": "Ge2–Ge4", "group": "GeH₃", "length_ang": 2.438, "bond_order": 0.98, "charge": 0.29, "angle_from_the_leaving_atom": 109}], "highest_filled_eV": -9.221, "lowest_empty_eV": 1.117}, "etchant_with_its_waters": {"molecules": "OCl⁻ + 3 H₂O", "highest_filled_eV": -9.177, "imaginary_modes_counted_as_real_per_cm": ["35i"]}}, "mechanism": "oxidation in one step", "lowest_path_found": [{"point": "the reactants' complex", "molecules": "Ge₅H₁₂ + OCl⁻ + 3 H₂O", "free_energy_at_25_C_kJ_per_mol": {"ωB97M-V": 25.5, "PBE0-D3(BJ)": 27.2, "r²SCAN-D4": 26.4, "LC-ωPBE-D3(BJ)": 26.5, "ωB97M-V in C-PCM": 40.5}, "energy_without_thermal_terms_by_ωB97M-V_kJ_per_mol": -31.1, "centre": "Ge2", "centre's_charge": -0.1, "centre's_neighbours": [{"atoms": "Ge2–Ge5", "group": "GeH₃, which leaves", "length_ang": 2.44, "bond_order": 0.98, "charge": 0.28}, {"atoms": "Ge2–Ge1", "group": "GeH₃", "length_ang": 2.438, "bond_order": 0.98, "charge": 0.29, "angle_from_the_leaving_atom": 115}, {"atoms": "Ge2–Ge3", "group": "GeH₃", "length_ang": 2.439, "bond_order": 0.98, "charge": 0.29, "angle_from_the_leaving_atom": 109}, {"atoms": "Ge2–Ge4", "group": "GeH₃", "length_ang": 2.443, "bond_order": 0.98, "charge": 0.29, "angle_from_the_leaving_atom": 108}], "imaginary_modes_counted_as_real_per_cm": ["5i"]}, {"point": "saddle 1", "what": "Between the two ends of its descents, Ge2–O6 forms, Ge5–O6 forms, Ge2–Ge5 breaks and O6–Cl7 breaks.", "unstable_mode_per_cm": "410i", "that_mode_mostly_changes": ["O6–Cl7", "Ge2–O6", "Ge5–O6"], "free_energy_at_25_C_kJ_per_mol": {"ωB97M-V": 111.9, "PBE0-D3(BJ)": 101.5, "r²SCAN-D4": 76.8, "LC-ωPBE-D3(BJ)": 139.8, "ωB97M-V in C-PCM": 114.7}, "energy_without_thermal_terms_by_ωB97M-V_kJ_per_mol": 46.1, "centre": "Ge2", "centre's_charge": -0.08, "centre's_neighbours": [{"atoms": "Ge2–Ge5", "group": "GeH₃(O), which leaves", "length_ang": 2.578, "bond_order": 0.72, "charge": 0.45}, {"atoms": "Ge2–Ge1", "group": "GeH₃", "length_ang": 2.451, "bond_order": 0.97, "charge": 0.27, "angle_from_the_leaving_atom": 101}, {"atoms": "Ge2–Ge3", "group": "GeH₃", "length_ang": 2.451, "bond_order": 0.97, "charge": 0.26, "angle_from_the_leaving_atom": 103}, {"atoms": "Ge2–Ge4", "group": "GeH₃", "length_ang": 2.44, "bond_order": 0.97, "charge": 0.28, "angle_from_the_leaving_atom": 131}, {"atoms": "Ge2–O6", "group": "O(Cl)(Ge)", "length_ang": 2.6, "bond_order": 0.17, "charge": -0.65, "hydrogen_bonds_accepted": 2, "angle_from_the_leaving_atom": 47}], "other_changing_bonds": [{"atoms": "Ge5–O6", "length_ang": 2.081, "bond_order": 0.34}, {"atoms": "O6–Cl7", "length_ang": 1.924, "bond_order": 0.78}]}, {"point": "the products' complex", "molecules": "Ge₅H₁₂O + Cl⁻ + 3 H₂O", "free_energy_at_25_C_kJ_per_mol": {"ωB97M-V": -288.0, "PBE0-D3(BJ)": -270.7, "r²SCAN-D4": -279.2, "LC-ωPBE-D3(BJ)": -283.9, "ωB97M-V in C-PCM": -284.7}, "energy_without_thermal_terms_by_ωB97M-V_kJ_per_mol": -362.6, "centre": "Ge2", "centre's_charge": 0.42, "centre's_neighbours": [{"atoms": "Ge2–Ge5", "group": "GeH₃(O), which leaves", "length_ang": 3.264, "bond_order": 0, "charge": 0.8}, {"atoms": "Ge2–Ge1", "group": "GeH₃", "length_ang": 2.446, "bond_order": 0.96, "charge": 0.28}, {"atoms": "Ge2–Ge3", "group": "GeH₃", "length_ang": 2.448, "bond_order": 0.95, "charge": 0.26}, {"atoms": "Ge2–Ge4", "group": "GeH₃", "length_ang": 2.448, "bond_order": 0.96, "charge": 0.26}, {"atoms": "Ge2–O6", "group": "O(Ge)", "length_ang": 1.852, "bond_order": 0.7, "charge": -0.88, "hydrogen_bonds_accepted": 2}]}], "barrier": {"at_25_C_kJ_per_mol": {"ωB97M-V": 111.9, "PBE0-D3(BJ)": 101.5, "r²SCAN-D4": 76.8, "LC-ωPBE-D3(BJ)": 139.8, "ωB97M-V in C-PCM": 114.7}, "range_over_the_methods_kJ_per_mol": 63.0, "that_range_as_percent_of_ωB97M-V's_barrier": 56, "by_ωB97M-V_it_runs": "from the separate reactants to saddle 1", "its_parts_by_ωB97M-V_kJ_per_mol": {"energy_in_a_vacuum": -7.2, "the_continuum": 53.3, "zero_point_energy": 6.4, "thermal_enthalpy": 0.0, "minus_T_times_entropy": 59.5}, "the_same_rise_by_the_structures'_B3LYP-D4_kJ_per_mol": 99.9}, "rates": [{"celsius": 25, "barrier_by_ωB97M-V_kJ_per_mol": 111.9, "log10_of_the_rate_per_second_with_1_mol_per_L_of_etchant": {"ωB97M-V": -6.8, "PBE0-D3(BJ)": -5.0, "r²SCAN-D4": -0.7, "LC-ωPBE-D3(BJ)": -11.7, "ωB97M-V in C-PCM": -7.3}, "log10_of_the_dilute_rate_constant_from_the_separate_reactants_by_ωB97M-V_L_per_mol_s": -6.8}, {"celsius": 80, "barrier_by_ωB97M-V_kJ_per_mol": 122.4, "log10_of_the_rate_per_second_with_1_mol_per_L_of_etchant": {"ωB97M-V": -5.2, "PBE0-D3(BJ)": -3.7, "r²SCAN-D4": 0.0, "LC-ωPBE-D3(BJ)": -9.4, "ωB97M-V in C-PCM": -5.6}}], "net_reaction": {"about": "That bond's reaction with the neutral reagent, between separate molecules in the continuum with no explicit water, each at 1 mol/L but for water, which is pure. The path's own products may differ from these, as by taking up water. Against eight measured equilibria, ωB97M-V's net reactions are 28 kJ/mol (109%) too favourable for the four in which HF replaces a borate's OH, and 6 (47%) off on average for the rest.", "smiles": "OCl + [GeH3][Ge]([GeH3])([GeH3])[GeH3] >> Cl + [GeH3][O][Ge]([GeH3])([GeH3])[GeH3]", "free_energy_at_25_C_kJ_per_mol": {"ωB97M-V": -244.1, "PBE0-D3(BJ)": -228.9, "r²SCAN-D4": -241.4, "LC-ωPBE-D3(BJ)": -244.8, "ωB97M-V in C-PCM": -240.5}, "energy_without_thermal_terms_by_ωB97M-V_kJ_per_mol": -245.5}, "starts_in_the_search": 8117, "series": ["Ge–GeH₃, with H or GeH₃ on the centre, in which what changes is the number of GeH₃ groups on the centre", "Ge–GeH₃, with OH or GeH₃ on the centre, in which what changes is the number of GeH₃ groups on the centre", "Ge–GeH₃, with F or GeH₃ on the centre, in which what changes is the number of GeH₃ groups on the centre", "Ge–GeH₃, with GeH₃ or OGeH₃ on the centre, in which what changes is the number of OGeH₃ groups on the centre", "Ge(GeH₃)₃–GeH₃ with each etchant"], "structures_ang": {"the separate cluster": ["Ge 1.900 -1.438 0.512", "Ge -0.003 -0.001 0.003", "Ge -2.070 -1.262 0.287", "Ge 0.167 0.778 -2.301", "Ge 0.001 1.920 1.503", "H 1.839 -1.941 1.971", "H 1.923 -2.671 -0.418", "H 3.230 -0.673 0.327", "H -2.196 -1.788 1.734", "H -2.112 -2.474 -0.669", "H -3.300 -0.376 -0.009", "H 0.114 -0.409 -3.287", "H -0.993 1.739 -2.645", "H 1.496 1.531 -2.528", "H 1.305 2.733 1.352", "H -1.187 2.859 1.193", "H -0.115 1.471 2.976"], "the reactants' complex": ["Ge -1.298 -1.231 -0.669", "Ge 0.944 -0.438 -1.206", "Ge 0.830 1.187 -3.022", "Ge 2.206 -2.367 -2.014", "Ge 2.178 0.521 0.667", "O -1.048 1.052 2.355", "Cl -0.532 1.988 3.679", "O -0.611 -1.469 3.134", "O -3.698 0.770 2.425", "O -1.165 2.728 0.274", "H -2.206 -0.146 -0.061", "H -1.969 -1.748 -1.962", "H -1.228 -2.417 0.319", "H 2.247 1.612 -3.467", "H 0.103 0.589 -4.247", "H 0.067 2.460 -2.593", "H 3.635 -1.955 -2.434", "H 2.328 -3.448 -0.917", "H 1.518 -3.010 -3.238", "H 2.031 -0.329 1.945", "H 3.678 0.556 0.293", "H 1.740 1.965 0.976", "H -0.715 -2.016 2.342", "H -0.762 -0.536 2.811", "H -2.705 0.888 2.417", "H -3.889 0.345 1.575", "H -0.592 2.364 -0.417", "H -1.086 2.084 1.034"], "saddle 1": ["Ge -2.263 1.196 -1.851", "Ge -0.251 0.446 -0.670", "Ge 1.200 -0.605 -2.343", "Ge 0.907 2.465 0.065", "Ge -1.169 -1.561 0.662", "O -0.245 -0.137 1.864", "Cl -0.096 -0.265 3.777", "O -2.354 1.688 2.141", "O 2.427 -3.202 0.214", "O 2.414 -0.755 1.491", "H -3.195 2.000 -0.912", "H -1.905 2.116 -3.042", "H -3.080 0.006 -2.403", "H 0.771 -2.059 -2.638", "H 2.671 -0.627 -1.874", "H 1.153 0.175 -3.679", "H 2.289 2.129 0.670", "H 0.100 3.237 1.130", "H 1.151 3.425 -1.126", "H -1.615 -2.198 -0.727", "H -2.518 -1.427 1.405", "H -0.300 -2.694 1.258", "H -1.595 1.066 2.033", "H -2.630 1.884 1.234", "H 2.422 -2.318 0.655", "H 1.488 -3.421 0.125", "H 1.466 -0.502 1.635", "H 2.757 -0.062 0.906"], "the products' complex": ["Ge 0.224 -1.460 -2.037", "Ge -0.263 -1.107 0.334", "Ge -2.630 -0.745 0.845", "Ge 0.741 -2.851 1.727", "Ge 0.753 1.193 2.415", "O 0.600 0.481 0.743", "Cl 2.353 2.993 -2.669", "O -2.355 1.426 -2.421", "O 3.006 0.645 -0.642", "O -0.244 2.449 -0.996", "H 1.512 -2.295 -2.190", "H -0.940 -2.242 -2.681", "H 0.406 -0.126 -2.778", "H -2.924 -1.024 2.334", "H -3.500 -1.690 -0.009", "H -3.028 0.713 0.535", "H 0.373 -2.667 3.214", "H 0.225 -4.229 1.263", "H 2.278 -2.828 1.592", "H -0.658 1.237 3.026", "H 1.692 0.279 3.219", "H 1.344 2.588 2.179", "H -1.585 1.785 -1.913", "H -2.985 1.154 -1.738", "H 2.835 1.366 -1.288", "H 2.164 0.572 -0.139", "H 0.057 1.746 -0.372", "H 0.549 2.638 -1.552"]}, "run_times": ["search by a learned potential (OrbMol-v2) plus a model of solvation (28 atoms): 918 s on 32 vCPUs (AMD EPYC).", "convergence of saddles, with the descents to their ends, by B3LYP-D4 in C-PCM water, in PySCF (28 atoms): 2,073 s on 16 vCPUs (AMD EPYC).", "relaxation of the lowest candidates by B3LYP-D4 in C-PCM water, in PySCF, 2 runs (28 atoms): 950 to 1,059 s each on 16 vCPUs (Intel Xeon).", "vibrations by B3LYP-D4 in C-PCM water, in PySCF, 3 runs (28 atoms): 1,490 to 2,191 s each on 32 vCPUs (AMD EPYC, Intel Xeon).", "search by a learned potential (OrbMol-v2) plus a model of solvation, 3 runs (11 to 18 atoms): 38 to 183 s each on 16 vCPUs (AMD EPYC).", "relaxation of the lowest candidates by B3LYP-D4 in C-PCM water, in PySCF, 2 runs (17 to 18 atoms): 110 to 352 s each on 8 vCPUs (AMD EPYC).", "vibrations by B3LYP-D4 in C-PCM water, in PySCF, 2 runs (17 to 18 atoms): 482 to 537 s each on 16 vCPUs (AMD EPYC).", "relaxation of the lowest candidates by B3LYP-D4 in C-PCM water, in PySCF, 3 runs (2 to 11 atoms): 16 to 142 s each on 4 vCPUs (AMD EPYC, Intel Xeon).", "vibrations by B3LYP-D4 in C-PCM water, in PySCF, 3 runs (2 to 11 atoms): 7 to 135 s each on 4 vCPUs (AMD EPYC).", "search by a learned potential (OrbMol-v2) plus a model of solvation, 2 runs (2 to 3 atoms): 9 to 51 s each on 4 vCPUs (AMD EPYC).", "def2-TZVPD single points in PySCF, in four functionals in SMD water, and in ωB97M-V also in C-PCM and a vacuum, 3 runs (28 atoms): 840 to 1,075 s each on 8 vCPUs (AMD EPYC).", "def2-TZVPD single points in PySCF, in four functionals in SMD water, and in ωB97M-V also in C-PCM and a vacuum, 5 runs (2 to 18 atoms): 9 to 610 s each on 4 vCPUs (AMD EPYC)."]}